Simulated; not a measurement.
{"property": "adsorption energy", "adsorbate": "SiH2(NEt2)2", "adsorbate_name": "bis(diethylamino)silane", "adsorbate_formula": "C8H22N2Si", "surface": "Ru(0001), with a quarter layer of O in hcp hollows (2×2)", "series": ["Adsorption of the disubstituted silanes, SiH2X2, on Ru(0001), with a quarter layer of O in hcp hollows (2×2), changing the group X", "Adsorption of SiH2(NEt2)2 on metals with adsorbed O, changing the metal, with its usual cover of O", "Adsorption of SiH2(NEt2)2 on the metals, nitrides and oxides that meet in selective deposition, changing the surface", "Adsorption of SiH2(NEt2)2 on Ru(0001), changing how the surface is ended"], "definition": "The energy of the slab with one adsorbate, less those of the relaxed clean slab and the free adsorbate, so that a negative one means binding. It has no zero-point, thermal or spin–orbit term.", "method": "Plane-wave PAW DFT, with a dipole correction and Gaussian smearing of 0.2 eV, extrapolated to none. r²SCAN+rVV10 relaxed the slabs at a cutoff of 570 eV with a shifted 2×2 mesh, and their energies are single points with a shifted 3×3 mesh. rev-vdW-DF2 and vdW-DF2 each relaxed the lowest structure and its references again, with no search of its own (so a looser form may be lower in it) and with the slab scaled to its own lattice, at 510 eV (570 for vdW-DF2). The free adsorbate is in a box, at Γ with 0.01 eV of smearing, relaxed from a conformer that the learned potential OrbMol chose. The DFT code's cutoffs are the middle of a smooth edge, and its single points have its search for lower electronic states. The slab's runs have no spin.", "slab": "The slab was cut from the bulk crystal, with 4 atomic layers. The lowest 2 are held at the bulk's places. Its pattern was then repeated in a wider cell. Its cell has 112 Ru and 7 O, and one adsorbate on one side, which is 0.57 per nm².", "search": "The learned potential PET-MAD with D3 and another learned potential proposed poses from 240 starts and 48 further moves. DFT took a few steps in 13 trials, and went on to relax 4. The search was for the whole molecule, and didn't look for its reactions, whose products may lie much lower. Starts were put in contact, so a barrier may lie between the gas and a structure here.", "known_errors": "This sort of face wasn't checked against measurements. On others r²SCAN+rVV10 mostly bound small adsorbates too strongly, with mean errors of 23% for atoms, radicals and CO on bare metals, 31% for other molecules there and 41% on bare conducting compounds. Against the RPA on its own structures, on Cu, Ru, Mo and TiN, r²SCAN+rVV10 bound molecules more strongly by 0.42 eV on average (44%, in 38 cases), and atoms and radicals by 0.45 eV (12%, in 17). rev-vdW-DF2 did so by 21% and 13%. In 70 random cases, two searches that were at least as thorough as this one differed by over 0.05 eV in five (by up to 1.2 eV, or about 50%), and in a sixth only one of them found a minimum with the molecule whole. So a lower structure is missed in a few per cent or more. In 25 cases, 1.3 to 2 times the area moved the energy by 0.02 eV on average (1%), and 0.19 at most. On ten metallic faces two more held layers moved CO's and O's energies by 0.06 eV on average (2%), and by 0.13 at most.", "doubts": ["Some of these results are doubtful; see the notes after them."], "adsorption_energy_eV": {"r²SCAN+rVV10": -2.54, "rev-vdW-DF2": -2.15, "vdW-DF2": -0.99}, "agreement": "The 3 functionals agree on the sign. They span 1.55 eV, or 61% of r²SCAN+rVV10's value.", "lower_product_from_another_start": {"about": "So in r²SCAN+rVV10 the whole adsorbate is at best metastable. The barrier to this wasn't calculated and may be high, and other products may lie lower.", "binding": "It is split into C8H20N2Si (bonded to the surface's O and Ru) and 2 × H (bonded to the surface's Ru). Within the adsorbate 2 Si–H bonds opened. Within the slab 2 Ru–O bonds opened and 1 Ru–O bond formed.", "energy_from_the_same_zero_eV": {"r²SCAN+rVV10": -3.48, "rev-vdW-DF2": -3.01, "vdW-DF2": null}, "why_null": {"vdW-DF2": "It didn't keep this form in that functional. It is split into C8H21N2Si (bonded to the surface's O and Ru) and H (bonded to the surface's Ru). Within the adsorbate 1 Si–H bond opened. Within the slab 2 Ru–O bonds opened."}}, "in_r²SCAN+rVV10": {"geometry": {"about": "A bond here is a distance within 0.4 Å of the sum of two covalent radii, or 0.3 Å with H.", "binding": "Its Si is bonded to 2 Ru of the surface; 2 of its H are each bonded to 1 Ru of the surface; 1 of its N is bonded to 1 Ru of the surface. Within the slab 1 Ru–O bond opened and 1 Ru–O bond formed.", "bonds_to_the_surface": {"adsorbate Si (which had bonds to 2 H and 2 N) to surface Ru (which had 1 O among its neighbours)": {"ang": [2.31, 2.42], "bond_index_ICOBI": [0.46, 0.36]}, "adsorbate H (which had bonds to 1 Si) to surface Ru (which had 1 O among its neighbours)": {"ang": [1.65, 1.67], "bond_index_ICOBI": [0.35, 0.35]}, "adsorbate N (which had bonds to 2 C and 1 Si) to surface Ru (which had 1 O among its neighbours)": {"ang": [2.42], "bond_index_ICOBI": [0.27]}}, "height_of_its_lowest_Si_over_the_outermost_O_ang": 0.79, "its_most_changed_bonds_free_and_adsorbed_ang": {"Si–H": [[1.489, 1.766], [1.491, 1.685]], "Si–N": [[1.713, 1.803], [1.711, 1.711]], "C–N": [[1.457, 1.491], [1.455, 1.479], [1.455, 1.467], [1.458, 1.469]]}, "angles_free_and_adsorbed_deg": {"at its bonded N": [[116.0, 119.4, 124.5], [107.9, 118.1, 121.1]]}, "largest_move_in_the_slab_but_for_H_ang": {"O": 1.58}, "shortest_distance_to_its_periodic_images_ang": 6.36}, "parts_of_the_energy_eV": {"straining_the_slab": 1.09, "straining_the_adsorbate": 2.04, "between_its_periodic_images_without_the_slab": 0.0, "joining_the_two_in_those_shapes": -5.67}, "rVV10's_term_within_the_whole_eV": -1.16, "bader_charges_e": {"net_on_the_adsorbate's_atoms": 0.46, "at_its_closest_bonds_before_and_after": {"adsorbate Si (which had bonds to 2 H and 2 N)": [3.02, 2.58], "adsorbate H (which had bonds to 1 Si)": [-0.72, -0.44], "adsorbate N (which had bonds to 2 C and 1 Si)": [-1.55, -1.38], "surface Ru (which had 1 O among its neighbours)": [0.24, -0.24]}}, "dipole_of_the_free_adsorbate_debye": 1.08, "work_function_clean_and_covered_eV": [5.29, 4.15], "d_band_centre_of_the_clean_site_from_the_fermi_level_eV": {"Ru": -1.8}, "other_relaxed_structures": [{"binding": "2 of its H are each bonded to 1 Ru of the surface.", "closest_bonds": ["adsorbate H (which had bonds to 1 C) to surface Ru, 1.93 Å", "adsorbate H (which had bonds to 1 C) to surface Ru, 2.02 Å"], "energy_from_the_same_zero_eV": -1.73}], "structure": {"about": "In Å, from the slab's nearest atom, with z along the outward normal.", "cell_ang": [[14.271, 0.0, 0.0], [-7.136, 12.359, 0.0], [0.0, 0.0, 31.0]], "adsorbate": ["Si 1.24 -1.00 1.82", "H 2.42 -2.25 1.40", "H 0.34 0.40 1.56", "C 0.96 -3.32 4.95", "C 0.72 -3.22 3.45", "N 0.36 -1.87 3.00", "C -0.81 -1.28 3.66", "C -2.06 -2.14 3.58", "H 1.69 -2.59 5.29", "H 0.04 -3.16 5.52", "H 1.32 -4.32 5.20", "H 1.62 -3.53 2.91", "H -0.06 -3.93 3.15", "H -0.58 -1.06 4.71", "H -1.02 -0.32 3.18", "H -1.96 -3.08 4.13", "H -2.29 -2.39 2.53", "H -2.92 -1.60 3.99", "C 3.96 -1.20 3.90", "C 3.85 -0.35 2.64", "N 2.51 0.17 2.33", "C 2.20 1.26 3.30", "C 1.03 2.18 3.00", "H 3.36 -2.11 3.81", "H 3.64 -0.65 4.79", "H 5.00 -1.50 4.04", "H 4.54 0.50 2.67", "H 4.18 -1.01 1.81", "H 2.04 0.81 4.28", "H 3.10 1.88 3.36", "H 1.15 2.68 2.03", "H 0.05 1.70 3.04", "H 1.03 2.98 3.75"], "nearest_atoms_of_the_slab": ["Ru 0.00 0.00 0.00", "Ru 2.07 -1.82 -0.17", "Ru 4.59 -0.96 -0.23", "O -1.77 0.30 1.02", "Ru 0.51 2.64 -0.21", "Ru 2.56 0.81 0.00", "O 3.69 2.16 0.99", "O 3.06 -4.75 1.21", "Ru 4.11 -3.63 -0.14", "Ru 1.54 -4.51 -0.14", "Ru -3.08 -3.48 -0.15", "Ru 3.04 3.62 -0.16", "Ru -2.64 -1.00 -0.16", "O -2.51 -5.03 0.99", "Ru -0.47 -2.71 -0.21", "Ru 5.23 1.73 -0.16", "Ru -2.10 1.84 -0.15", "Ru 1.13 5.25 -0.14", "O -0.48 5.54 1.01", "Ru 6.55 -2.78 -0.13", "O 7.63 -1.53 0.99", "Ru -0.89 -5.34 -0.13", "Ru 7.12 0.04 -0.14", "Ru 2.56 -3.29 -2.29", "Ru -1.58 4.33 -0.14", "Ru -5.01 -1.83 -0.13", "Ru 1.04 1.11 -2.19"]}}, "as_the_other_functionals_relaxed_it": {"rev-vdW-DF2": {"lattice_longer_by_percent": 0.5, "binding": "Its Si is bonded to 3 Ru of the surface; 3 of its H are each bonded to 1 Ru of the surface; 1 of its N is bonded to 1 Ru of the surface. Within the slab 1 Ru–O bond opened and 1 Ru–O bond formed.", "bond_from_its_Si_to_Ru_ang": 2.32}, "vdW-DF2": {"lattice_longer_by_percent": 3.6, "binding": "Its Si is bonded to 2 Ru of the surface; 2 of its H are each bonded to 1 Ru of the surface. Within the slab 1 Ru–O bond opened and 1 Ru–O bond formed.", "bond_from_its_Si_to_Ru_ang": 2.38}}, "orbital_levels_from_the_vacuum_eV": {"about": "An empty level within 1.2 eV of the vacuum is left out.", "r²SCAN+rVV10": {"free_adsorbate": {"highest_filled": -4.99}}}, "notes_on_the_results": {"doubts": ["It counts as whole, but has 1 Si–H bond stretched by over 18%, and so has gone part of the way to a reaction."]}, "runs_below": "They are those on the slab with its adsorbate, and any that ran out of memory. The references' had like inputs, and are left out with their warnings. The first steps were stopped after six on purpose, which the DFT code can call a failure.", "run_times": ["relaxations with a learned potential, and not DFT (152 atoms): 49 s on one shared H100.", "search for poses with the learned potential PET-MAD-S 1.6.0 and D3 (152 atoms): 2,077 s on 16 vCPUs (Intel Xeon).", "r²SCAN+rVV10 first steps from several poses in the DFT code, 4 runs (152 atoms): 1,896 to 6,313 s each on 16 vCPUs (Intel Xeon).", "r²SCAN+rVV10 relaxation, 3 runs (152 atoms): 1,012 to 1,589 s each on 16 vCPUs (AMD EPYC, Intel Xeon).", "r²SCAN+rVV10 single point, 3 runs (152 atoms): 362 to 1,983 s each on 32 vCPUs (AMD EPYC, Intel Xeon).", "rev-vdW-DF2 relaxation, 2 runs (152 atoms): 789 to 941 s each on 16 vCPUs (Intel Xeon).", "rev-vdW-DF2 single point, 2 runs (152 atoms): 202 to 301 s each on 32 vCPUs (Intel Xeon).", "vdW-DF2 relaxation, 2 runs (152 atoms): 2,865 to 5,553 s each on 16 vCPUs (Intel Xeon).", "vdW-DF2 single point, 2 runs (152 atoms): 271 to 479 s each on 32 vCPUs (Intel Xeon)."]}